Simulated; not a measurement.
{"formula": "CdSbO2F", "space_group": "P2_1/m", "property": "band gap", "method": {"name": "HSE06, without phonons or spin–orbit coupling, but for the values that name the coupling", "program": "dft", "known_error": "In our tests on 31 oxides and halides of Zn, Cd, Ga, In, Ge, Sn or Sb, HSE06's gap was nearly always narrower than the measured one, by 0.55 eV on average."}, "notes": ["HSE06's band edges were sought on its k-mesh, at points where the ground state's bands lie at or near their edges, and where its own levels pointed to a narrower gap. So a place that symmetry doesn't fix is usually taken from those bands, and is only rough.", "The change that spin–orbit coupling makes to the gap is from HSE06 made self-consistent with it.", "Coordinates of k are in the reciprocal axes of the conventional cell."], "values": {"band_gap_eV": 3.25, "gap_type": "indirect", "valence_top_at": "Γ", "conduction_bottom_at": "near k = (0.09, 0.02, −0.29)", "least_direct_gap_eV": 3.33, "least_direct_gap_at": "Γ", "band_gap_with_spin_orbit_eV": 3.24, "least_direct_gap_with_spin_orbit_eV": 3.32}, "structure": {"cell": {"a": 5.238, "b": 3.945, "c": 7.407, "beta": 96}, "sites": [["Cd", "2e", 0.2077, 0.25, 0.4179], ["Sb", "2e", 0.1992, 0.25, 0.8881], ["O", "2e", 0.9512, 0.25, 0.0878], ["O", "2e", 0.9723, 0.25, 0.6606], ["F", "2e", 0.6032, 0.25, 0.3662]], "relaxed_in": "r²SCAN+rVV10", "starting_structure": "a calculated one from the Alexandria database"}, "ground_state": {"method": "r²SCAN+rVV10", "program": "dft", "energy_above_hull_meV_per_atom": 11, "band_gap_eV": 2.55, "band_gap_with_spin_orbit_eV": 2.55, "magnetic_order": "none"}, "notes_on_the_results": {"notes": ["At their nearest, the two edges' k-points lie 0.26 Å⁻¹ apart."]}, "run_times": {"this_property": ["HSE06 single point with band energies, 2 runs (10 atoms): 6 s (32 k-points, bands at 1 k-point) and 15 s (72 k-points, bands at 2 k-points) on 16 vCPUs.", "HSE06+SOC single point with band energies (10 atoms, 32 k-points, bands at 1 k-point): 33 s on 16 vCPUs (AMD EPYC).", "Together these used 14 vCPU-minutes."]}}